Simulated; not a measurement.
{"formula": "Sn4SbSeS2", "space_group": "P2/m", "property": "Bader charges", "method": {"name": "r²SCAN+rVV10, with Bader's analysis of the density", "program": "our DFT code", "known_error": "In our tests on over 100 crystals, our DFT code's and VASP's mean charges of an element differed by 0.01 e in the median, and by about 0.3 e at most, in perchlorates, where our DFT code's match a calculation with all the electrons."}, "notes": ["Sites are numbered by element in the order of the structure's list, and are given only where an element's atoms differ by 0.05 e or more.", "A Bader charge is not an oxidation state: in a salt it's usually smaller, and in an alloy it also counts how the atoms share the space.", "Our own script averages the atoms' charges, and gives any maximum of the density on a bond between two like atoms of a non-metal or metalloid to those atoms.", "Electrons between the atoms, as in an electride, count as an atom's unless the density has a maximum there.", "The values leave out spin–orbit coupling."], "structure": {"cell": {"a": 7.183, "b": 4.189, "c": 7.254, "beta": 110.03}, "sites": [["Sn", "2m", 0.2614, 0, 0.7523], ["Sn", "2n", 0.2623, 0.5, 0.2551], ["Sb", "1a", 0, 0, 0], ["Se", "1f", 0, 0.5, 0.5], ["S", "1e", 0.5, 0.5, 0], ["S", "1g", 0.5, 0, 0.5]], "relaxed_in": "r²SCAN+rVV10", "starting_structure": "a calculated one from the Alexandria database"}, "values": {"mean_charges_e": {"Sn": 0.87, "Sb": -0.57, "Se": -0.91, "S": -0.99}, "charges_of_unlike_sites_e": {"Sn1": 0.91, "Sn2": 0.82, "S1": -1.03, "S2": -0.96}, "mean_basin_volumes_Å3": {"Sn": 22.9, "Sb": 32.0, "Se": 29.4, "S": 26.0}}, "ground_state": {"method": "r²SCAN+rVV10", "program": "our DFT code", "energy_above_hull_meV_per_atom": 110, "magnetic_order": "none"}, "run_times": {"this_property": ["Our DFT code, r²SCAN+rVV10 single point with Bader charges (8 atoms, 420 k-points): 14 s on 16 vCPUs (Intel Xeon)."]}}